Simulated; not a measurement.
{"formula": "Zr3O3N2", "space_group": "Cmc2_1", "property": "band gap", "method": {"name": "HSE06, without phonons or spin–orbit coupling, but for the values that name the coupling", "program": "dft"}, "notes": ["HSE06's band edges were sought on its k-mesh, at points where the ground state's bands lie at or near their edges, and where its own levels pointed to a narrower gap. So a place that symmetry doesn't fix is usually taken from those bands, and is only rough.", "Coordinates of k are in the reciprocal axes of the conventional cell."], "structure": {"cell": {"a": 3.966, "b": 10.741, "c": 10.794}, "sites": [["Zr", "4a", 0, 0.1352, 0], ["Zr", "4a", 0, 0.1372, 0.3839], ["Zr", "4a", 0, 0.1841, 0.69], ["O", "4a", 0, 0.0433, 0.822], ["O", "4a", 0, 0.245, 0.1793], ["O", "4a", 0, 0.308, 0.5203], ["N", "4a", 0, 0.048, 0.5524], ["N", "4a", 0, 0.2924, 0.8636]], "relaxed_in": "r²SCAN", "starting_structure": "a calculated one from the Materials Project"}, "values": {"band_gap_eV": 4.08, "gap_type": "indirect", "valence_top_at": "near k = (0.18, 1, 0)", "conduction_bottom_at": "near k = (0, 0.83, 0)", "least_direct_gap_eV": 4.16, "least_direct_gap_at": "zone-boundary point k = (0, 1, 0)", "band_gap_with_spin_orbit_eV": 4.08}, "ground_state": {"method": "r²SCAN", "program": "dft", "energy_above_hull_meV_per_atom": 67, "band_gap_eV": 3.24, "magnetic_order": "none"}, "notes_on_the_results": {"notes": ["At their nearest, the two edges' k-points lie 0.29 Å⁻¹ apart.", "Spin–orbit coupling doesn't change the gap in r²SCAN on this structure, and so is taken not to change HSE06's.", "The remaining notes are on the crystal's structure and ground state.", "Another structure of this formula, one from the Materials Project in space group Cm, lies 64 meV per atom below the crystal."], "on_the_method": {"known_error": "In our tests on crystals other than halides to which it gave 4 to 6 eV, HSE06 missed 14 measured band gaps by 0.4 eV on average, nearly always too narrow, and 28 edges of absorption by as much, either way."}}, "run_times": {"this_property": ["HSE06 single point with band energies (16 atoms, 24 k-points, bands at 10 k-points): 33 s on 16 vCPUs (AMD EPYC).", "r²SCAN+SOC single point with band energies (16 atoms, 48 k-points, with a search for the band edges over many further k-points): 56 s on 16 vCPUs (AMD EPYC).", "Together these used 24 vCPU-minutes.", "Of these, the runs added for a study of the band edges with spin–orbit coupling (methods run: r²SCAN+SOC) used 15 vCPU-minutes.", "A calculation may also rest on runs that weren't added for it."]}}